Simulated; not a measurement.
{"formula": "C20H20N10NiO2S4", "space_group": "P-1", "property": "electric field gradients and quadrupole couplings", "method": {"name": "r²SCAN+rVV10", "program": "our DFT code", "known_error": "In our tests on 74 crystals, 83 quadrupole couplings of various elements lay typically 10% from the measured ones, and within 25% four times in five, though small ones can be far off."}, "notes": ["The gradients are for atoms at rest. Vzz is the tensor's principal value of largest size. A coupling is the size of eQVzz/h, for the isotope's tabulated quadrupole moment Q (Stone, IAEA, INDC(NDS)-0833, 2021). A site's number counts its element's sites in the structure's order.", "The gradient at Ni is less sure than the known error says. In our repeats of gradients over 0.3 × 10²¹ V/m² that passed our other checks, our DFT code's and VASP's sizes differed by over a quarter at 17 of 48 sites of Ni and 12 of 44 of Ir, against 4% of all others.", "Our tests had no ²H, and no ¹⁴N in a molecule. Where water or a CH₃, NH₃ or NH₄ group turns, a measured coupling is an average, and can be far smaller."], "caution": "Some of these results are doubtful; see the notes after them.", "structure": {"cell": {"a": 7.323, "b": 7.528, "c": 11.981, "alpha": 93.03, "beta": 106.89, "gamma": 112.65}, "sites": [["Ni", "1a", 0, 0, 0], ["C", "2i", 0.0312, 0.3918, 0.306], ["C", "2i", 0.0562, 0.7488, 0.6305], ["C", "2i", 0.0642, 0.6296, 0.8149], ["C", "2i", 0.0841, 0.3149, 0.4943], ["C", "2i", 0.2391, 0.9157, 0.6852], ["C", "2i", 0.2305, 0.5427, 0.3897], ["C", "2i", 0.2487, 0.7979, 0.8707], ["C", "2i", 0.2839, 0.1191, 0.2848], ["C", "2i", 0.3344, 0.9384, 0.8071], ["C", "2i", 0.4265, 0.3724, 0.1837], ["O", "2i", 0.0633, 0.239, 0.5809], ["N", "2i", 0.2508, 0.4844, 0.4992], ["N", "2i", 0.2955, 0.077, 0.3926], ["N", "2i", 0.3703, 0.6985, 0.3775], ["N", "2i", 0.4165, 0.2982, 0.2812], ["N", "2i", 0.4206, 0.4484, 0.8004], ["H", "2i", 0.0013, 0.4785, 0.1348], ["H", "2i", 0.1857, 0.9501, 0.4008], ["H", "2i", 0.3044, 0.0255, 0.6358], ["H", "2i", 0.3265, 0.8199, 0.9654], ["H", "2i", 0.3018, 0.3843, 0.721], ["H", "2i", 0.3287, 0.7218, 0.2926], ["H", "2i", 0.3746, 0.5628, 0.5772], ["H", "2i", 0.4126, 0.166, 0.4686], ["H", "2i", 0.3956, 0.3935, 0.8727], ["H", "2i", 0.4782, 0.0672, 0.8531], ["S", "2i", 0.1035, 0.9245, 0.1707], ["S", "2i", 0.266, 0.2772, 0.037]], "relaxed_in": "r²SCAN+rVV10", "starting_structure": "a measured one from the Crystallography Open Database"}, "values": {"sites": {"Ni": {"Vzz_1e21_V_per_m2": -15.7, "asymmetry": 0.33, "isotope": "61Ni", "quadrupole_coupling_size_MHz": 61.3, "highest_NQR_line_MHz": 31.2}, "C1": {"Vzz_1e21_V_per_m2": 2.28, "asymmetry": 0.69}, "C2": {"Vzz_1e21_V_per_m2": 2.19, "asymmetry": 0.67}, "C3": {"Vzz_1e21_V_per_m2": 3.11, "asymmetry": 0.06}, "C4": {"Vzz_1e21_V_per_m2": 3.59, "asymmetry": 0.56}, "C5": {"Vzz_1e21_V_per_m2": 3.24, "asymmetry": 0.08}, "C6": {"Vzz_1e21_V_per_m2": -2.8, "asymmetry": 0.99}, "C7": {"Vzz_1e21_V_per_m2": 3.22, "asymmetry": 0.03}, "C8": {"Vzz_1e21_V_per_m2": 2.77, "asymmetry": 0.11}, "C9": {"Vzz_1e21_V_per_m2": 3.08, "asymmetry": 0.05}, "C10": {"Vzz_1e21_V_per_m2": 2.74, "asymmetry": 0.1}, "O": {"Vzz_1e21_V_per_m2": -13.9, "asymmetry": 0.27, "isotope": "17O", "quadrupole_coupling_size_MHz": 8.58, "highest_NQR_line_MHz": 2.54}, "N1": {"Vzz_1e21_V_per_m2": -5.84, "asymmetry": 0.34, "Vzz_axis": "at 89° to the line to its nearest atom, an H", "isotope": "14N", "quadrupole_coupling_size_MHz": 2.88, "highest_NQR_line_MHz": 2.41}, "N2": {"Vzz_1e21_V_per_m2": -5.93, "asymmetry": 0.5, "Vzz_axis": "at 88° to the line to its nearest atom, an H", "isotope": "14N", "quadrupole_coupling_size_MHz": 2.93, "highest_NQR_line_MHz": 2.57}, "N3": {"Vzz_1e21_V_per_m2": -6.08, "asymmetry": 0.09, "Vzz_axis": "at 57° to the line to its nearest atom, an H", "isotope": "14N", "quadrupole_coupling_size_MHz": 3.0, "highest_NQR_line_MHz": 2.32}, "N4": {"Vzz_1e21_V_per_m2": 6.03, "asymmetry": 0.79, "Vzz_axis": "at 27° to its shortest bond (to C)", "isotope": "14N", "quadrupole_coupling_size_MHz": 2.98, "highest_NQR_line_MHz": 2.82}, "N5": {"Vzz_1e21_V_per_m2": -6.81, "asymmetry": 0.37, "Vzz_axis": "at 84° to the line to its nearest atom, an H", "isotope": "14N", "quadrupole_coupling_size_MHz": 3.36, "highest_NQR_line_MHz": 2.84}, "H1": {"Vzz_1e21_V_per_m2": 2.86, "asymmetry": 0.06, "isotope": "2H", "quadrupole_coupling_size_MHz": 0.198, "highest_NQR_line_MHz": 0.151}, "H2": {"Vzz_1e21_V_per_m2": 3.2, "asymmetry": 0.19, "isotope": "2H", "quadrupole_coupling_size_MHz": 0.221, "highest_NQR_line_MHz": 0.176}, "H3": {"Vzz_1e21_V_per_m2": 2.84, "asymmetry": 0.06, "isotope": "2H", "quadrupole_coupling_size_MHz": 0.196, "highest_NQR_line_MHz": 0.15}, "H4": {"Vzz_1e21_V_per_m2": 2.94, "asymmetry": 0.07, "isotope": "2H", "quadrupole_coupling_size_MHz": 0.203, "highest_NQR_line_MHz": 0.156}, "H5": {"Vzz_1e21_V_per_m2": 3.1, "asymmetry": 0.19, "isotope": "2H", "quadrupole_coupling_size_MHz": 0.214, "highest_NQR_line_MHz": 0.171}, "H6": {"Vzz_1e21_V_per_m2": 3.55, "asymmetry": 0.04, "isotope": "2H", "quadrupole_coupling_size_MHz": 0.245, "highest_NQR_line_MHz": 0.186}, "H7": {"Vzz_1e21_V_per_m2": 2.42, "asymmetry": 0.24, "isotope": "2H", "quadrupole_coupling_size_MHz": 0.167, "highest_NQR_line_MHz": 0.135}, "H8": {"Vzz_1e21_V_per_m2": 2.91, "asymmetry": 0.19, "isotope": "2H", "quadrupole_coupling_size_MHz": 0.201, "highest_NQR_line_MHz": 0.16}, "H9": {"Vzz_1e21_V_per_m2": 3.46, "asymmetry": 0.17, "isotope": "2H", "quadrupole_coupling_size_MHz": 0.239, "highest_NQR_line_MHz": 0.19}, "H10": {"Vzz_1e21_V_per_m2": 2.91, "asymmetry": 0.07, "isotope": "2H", "quadrupole_coupling_size_MHz": 0.201, "highest_NQR_line_MHz": 0.154}, "S1": {"Vzz_1e21_V_per_m2": 18.0, "asymmetry": 0.42, "isotope": "33S", "quadrupole_coupling_size_MHz": 30.2, "highest_NQR_line_MHz": 15.5}, "S2": {"Vzz_1e21_V_per_m2": 17.9, "asymmetry": 0.29, "isotope": "33S", "quadrupole_coupling_size_MHz": 30.0, "highest_NQR_line_MHz": 15.2}}}, "ground_state": {"method": "r²SCAN+rVV10", "program": "our DFT code", "energy_above_hull_meV_per_atom": 144, "magnetic_order": "none"}, "notes_on_the_results": {"notes": ["By Löwdin's projections, N3's p orbital along the axis of Vzz holds 1.58 electrons, and the two across it 1.25 each on average; N4's p orbital along the axis of Vzz holds 1.12 electrons, and the two across it 1.46 each on average; N5's p orbital along the axis of Vzz holds 1.62 electrons, and the two across it 1.28 each on average. These counts move charge from anions to cations, so they compare only between sites with like neighbours, and to about 0.03 electron. In our tests such counts followed large changes of a gradient, but not always those of about 10%.", "Where the asymmetry is near 1, Vzz's sign and axis say little.", "The remaining notes are on the crystal's structure and ground state.", "In our tests on crystals of molecules, so narrow a gap in r²SCAN+rVV10 was typically 40 to 50% narrower than HSE06's."]}, "run_times": {"this_property": ["Our DFT code, r²SCAN+rVV10 single point with electric field gradients (57 atoms, 75 k-points): 25 s on 16 vCPUs (AMD EPYC).", "Our DFT code, r²SCAN+rVV10 single point (57 atoms, 75 k-points): 45 s on 16 vCPUs (AMD EPYC).", "Together these used 19 vCPU-minutes."]}}